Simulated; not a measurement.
{"formula": "Rb6Ge2O7", "space_group": "P2_1/c", "property": "relaxed structure and formation energy", "method": {"name": "r²SCAN", "program": "dft", "known_error": "On oxides and halides in our tests, it missed measured formation enthalpies by 0.07 eV per atom and volumes by 1% on average. Its competing phases and elements may have used any of our builds. Put on one zero, their energies agreed within 0.13 meV per atom in nine of ten, but about one magnetic run in fifty ended in another state."}, "notes": ["A learned potential took the relaxation's first steps, and DFT finished it. No distortion of lower symmetry was looked for, except any that an order of spins or orbitals brings, so the crystal may be unstable against one.", "The hull is built from a list of measured and predicted phases of these elements, in the same method. Most of those were relaxed by a learned potential and then loosely by DFT, which in a few left the potential's cell as it was.", "A label such as Rb1 counts that element's sites, in the structure's order.", "The formation energy is relative to bcc Rb, diamond Ge and O₂ molecules.", "Our list of phases has no other structure of this formula, so none was compared.", "The gap in r²SCAN is typically 20 to 30% too narrow, by our tests."], "values": {"formation_energy_eV_per_atom": -1.837, "energy_above_hull_meV_per_atom": 0, "cohesive_energy_eV_per_atom": 3.98, "band_gap_eV": 3.61, "gap_is_direct": true, "least_direct_gap_eV": 3.61, "density_g_per_cm3": 4.18, "volume_Å3_per_atom": 20.38, "magnetic_order": "none", "dimensions_of_bonding": 3, "is_polar": false, "nearest_neighbours_Å": {"Ge–O": 1.75, "Rb–O": 2.77}, "neighbours": {"Rb1": "6 O at 2.86 to 3.05 Å [1 more O at 3.63 Å]", "Rb2": "6 O (5 at 2.77 to 3.10 and 1 at 3.55 Å), 1 Ge at 3.53 Å and 4 Rb at 3.55 to 3.70 Å", "Rb3": "7 O (5 at 2.89 to 3.08 and 2 at 3.48 to 3.67 Å), 3 Ge (1 at 3.45, 1 at 3.55 and 1 at 3.61 Å) and 6 Rb at 3.56 to 3.79 Å [1 more O at 4.13 Å]", "Ge": "4 O (2 at 1.75, 1 at 1.76 and 1 at 1.82 Å) [GeO₄ tetrahedron, angles 104 to 113°]", "O1": "2 Ge at 1.82 Å (180° apart) and 4 Rb (2 at 3.01 and 2 at 3.08 Å)", "O2": "1 Ge at 1.75 Å and 6 Rb (5 at 2.77 to 3.05 and 1 at 3.67 Å)", "O3": "1 Ge at 1.75 Å and 5 Rb at 2.79 to 3.05 Å", "O4": "1 Ge at 1.76 Å and 7 Rb (4 at 2.86 to 3.10 and 3 at 3.48 to 3.63 Å)"}, "shortest_distances_of_other_pairs_Å": {"Rb–Ge": 3.41, "Ge–Ge": 3.64}, "lowest_mixture_of_other_formulas": [{"formula": "Rb4GeO4", "space_group": "P2_1/c", "share_of_atoms": 0.6, "formation_energy_eV_per_atom": -1.762, "structure_is_from": "the Materials Project"}, {"formula": "Rb2GeO3", "space_group": "P2_1/c", "share_of_atoms": 0.4, "formation_energy_eV_per_atom": -1.893, "structure_is_from": "the Materials Project"}], "energy_above_that_mixture_meV_per_atom": -22}, "structure": {"cell": {"a": 6.833, "b": 9.439, "c": 11.531, "beta": 124.71}, "sites": [["Rb", "4e", 0.1019, 0.2155, 0.2207], ["Rb", "4e", 0.2932, 0.5257, 0.0453], ["Rb", "4e", 0.465, 0.1475, 0.0829], ["Ge", "4e", 0.1773, 0.638, 0.6285], ["O", "2a", 0, 0, 0], ["O", "4e", 0.0076, 0.2123, 0.4351], ["O", "4e", 0.2409, 0.5829, 0.7914], ["O", "4e", 0.4338, 0.6599, 0.6299]], "relaxed_in": "r²SCAN", "before_relaxation": {"source": "a calculated one from the Materials Project", "space_group": "P2_1/c", "cell": {"a": 6.842, "b": 9.44, "c": 11.559, "beta": 124.82}, "sites": [["Rb", "4e", 0.1007, 0.2147, 0.2209], ["Rb", "4e", 0.2923, 0.5263, 0.0437], ["Rb", "4e", 0.4646, 0.1475, 0.0835], ["Ge", "4e", 0.1779, 0.6384, 0.628], ["O", "2a", 0, 0, 0], ["O", "4e", 0.0078, 0.2118, 0.4354], ["O", "4e", 0.2435, 0.5832, 0.7914], ["O", "4e", 0.433, 0.6608, 0.6277]]}}, "notes_on_the_results": {"notes": ["Through its 4 O, Ge shares a corner with 1 Ge (Ge–O–Ge 180°). That count leaves out Rb.", "No moments survive from a start with parallel spins.", "The band gap is direct, at Γ."]}, "run_times": {"relaxation_and_ground_state": ["r²SCAN single point, 2 runs (30 atoms): 11 s (16 k-points, spin-polarised) and 20 s (72 k-points) on 16 vCPUs (AMD EPYC).", "r²SCAN relaxation (30 atoms, 16 k-points, 4 steps): 12 s on 16 vCPUs (AMD EPYC).", "r²SCAN single point with band energies (30 atoms, 16 k-points, bands at 68 k-points): 26 s on 16 vCPUs (AMD EPYC).", "r²SCAN single point with band energies (30 atoms, 16 k-points, bands at 5 k-points): 27 s on 4 vCPUs (AMD EPYC).", "Together these used 20 vCPU-minutes."]}}